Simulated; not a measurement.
{"formula": "Ti2Fe2IrPdAl2", "space_group": "P-4m2", "property": "Bader charges", "method": {"name": "r²SCAN, with Bader's analysis of the density", "program": "our DFT code", "known_error": "In our tests on over 100 crystals, our DFT code's and VASP's mean charges of an element differed by 0.01 e in the median, and by about 0.3 e at most, in perchlorates, where our DFT code's match a calculation with all the electrons."}, "notes": ["Sites are numbered by element in the order of the structure's list, and are given only where an element's atoms differ by 0.05 e or more.", "A Bader charge is not an oxidation state: in a salt it's usually smaller, and in an alloy it also counts how the atoms share the space.", "Our own script averages the atoms' charges, and gives any maximum of the density on a bond between two like atoms of a non-metal or metalloid to those atoms.", "Electrons between the atoms, as in an electride, count as an atom's unless the density has a maximum there.", "The values leave out spin–orbit coupling.", "The remaining notes are on the crystal's structure and ground state.", "r²SCAN puts the magnetic metals Cr, Fe and Co too low in energy beside many of their compounds, so one that has been made can seem unstable, most of all where that element is among its competing phases.", "r²SCAN can give a metal moments that are too large, or that the real one lacks, and can choose the wrong order."], "caution": "The crystal's structure or ground state is in some doubt; see the notes after the results.", "values": {"mean_charges_e": {"Ti": 1.45, "Fe": -0.76, "Ir": -2.89, "Pd": -2.04, "Al": 1.78}, "charges_of_unlike_sites_e": {"Fe1": -0.73, "Fe2": -0.8}, "mean_basin_volumes_Å3": {"Ti": 9.1, "Fe": 15.1, "Ir": 25.4, "Pd": 21.6, "Al": 6.3}}, "structure": {"cell": {"a": 4.239, "c": 6.007}, "sites": [["Ti", "2g", 0, 0.5, 0.2453], ["Fe", "1a", 0, 0, 0], ["Fe", "1c", 0.5, 0.5, 0.5], ["Ir", "1b", 0.5, 0.5, 0], ["Pd", "1d", 0, 0, 0.5], ["Al", "2g", 0, 0.5, 0.7497]], "relaxed_in": "r²SCAN", "starting_structure": "a calculated one from the Open Quantum Materials Database"}, "ground_state": {"method": "r²SCAN", "program": "our DFT code", "energy_above_hull_meV_per_atom": 46, "magnetic_order": "antiferromagnetic"}, "notes_on_the_results": {"notes": ["The remaining notes are on the crystal's structure and ground state.", "In its magnetic order, a distortion strains the crystal by up to 0.2%, which is averaged out in the structure that is given."]}, "run_times": {"this_property": ["Our DFT code, r²SCAN single point with Bader charges (16 atoms, 392 k-points, spin-polarised): 2.9 min on 16 vCPUs (AMD EPYC)."]}}